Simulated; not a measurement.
{"formula": "EuAl4", "space_group": "I4/mmm", "property": "electric field gradients and quadrupole couplings", "method": {"name": "r²SCAN", "program": "dft", "known_error": "In our tests on 74 crystals, none a known magnet or with a U, 83 quadrupole couplings lay typically 10% from the measured ones, but small ones can be far off, and in four salts with nearly degenerate d orbitals Fe's Mössbauer splittings were mostly 1.6 to 3 times too large."}, "notes": ["The gradients are for atoms at rest. Vzz is the tensor's principal value of largest size. A coupling is the size of eQVzz/h, for the isotope's tabulated quadrupole moment Q (Stone, IAEA, INDC(NDS)-0833, 2021). A site's number counts its element's sites in the structure's order.", "Spin–orbit coupling is left out, which can move the gradients at and beside Eu. In our tests it moved some heavy elements' by next to nothing, and Bi's in Bi₂Se₃ by over half.", "We haven't compared a gradient at Eu with measurement, so the known error doesn't cover it.", "The gradients are those of the magnetic state, whose order, uneven filling of the orbitals or slight distortion can give a site a gradient or an asymmetry that the structure's symmetry forbids. Where it makes a site's atoms differ, the largest is given. An NQR line leaves out the hyperfine field of that order, which would split it.", "The remaining notes are on the crystal's structure and ground state.", "r²SCAN puts Eu's filled 4f levels too high, which narrows the gap of a compound of divalent Eu or closes it, and its volume can be 5% too small.", "r²SCAN can choose the wrong magnetic order in a metal."], "caution": "Some of these results are doubtful; see the notes after them.", "structure": {"cell": {"a": 4.339, "c": 11.163}, "sites": [["Eu", "2a", 0, 0, 0], ["Al", "4d", 0, 0.5, 0.25], ["Al", "4e", 0, 0, 0.3859]], "relaxed_in": "r²SCAN", "starting_structure": "a calculated one from the Materials Project"}, "values": {"sites": {"Eu": {"Vzz_1e21_V_per_m2": 3.77, "asymmetry": 0.0, "isotope": "151Eu", "quadrupole_coupling_size_MHz": 82.3, "highest_NQR_line_MHz": 24.7}, "Al1": {"Vzz_1e21_V_per_m2": -1.69, "asymmetry": 0.0, "Vzz_axis": "along c", "isotope": "27Al", "quadrupole_coupling_size_MHz": 5.99, "highest_NQR_line_MHz": 1.8}, "Al2": {"Vzz_1e21_V_per_m2": -0.5, "asymmetry": 0.0, "Vzz_axis": "along c (towards a neighbouring Al)", "isotope": "27Al", "quadrupole_coupling_size_MHz": 1.79, "highest_NQR_line_MHz": 0.536}}}, "ground_state": {"method": "r²SCAN", "program": "dft", "energy_above_hull_meV_per_atom": 0, "magnetic_order": "ferromagnetic", "kind_of_order_is_decided_in_this_method": false}, "notes_on_the_results": {"notes": ["By Löwdin's projections, Al1's p orbital along the axis of Vzz holds 0.79 electrons, and the two across it 0.66 each on average; Al2's p orbital along the axis of Vzz holds 0.76 electrons, and the two across it 0.76 each on average. These counts move charge from anions to cations, so they compare only between sites with like neighbours, and to about 0.03 electron. In our tests an imbalance of under 0.2 electron followed the gradient poorly.", "At Eu, a coarser mesh of k-points may change the gradient by up to a quarter, or by 0.04 × 10²¹ V/m² where it is small.", "The remaining notes are on the crystal's structure and ground state.", "The magnetic order is undecided, since the lowest states are too close to rank with confidence."]}, "run_times": {"this_property": ["r²SCAN single point with electric field gradients, 2 runs (5 atoms, spin-polarised): 15 s (1,944 k-points) and 28 s (4,000 k-points) on 16 vCPUs (AMD EPYC).", "r²SCAN single point (5 atoms, 1,024 k-points, spin-polarised): 33 s on 4 vCPUs (AMD EPYC).", "Together these used 14 vCPU-minutes."]}}